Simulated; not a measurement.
{"formula": "SrCa8", "space_group": "I4/mmm", "property": "electric field gradients and quadrupole couplings", "method": {"name": "r²SCAN", "program": "dft", "known_error": "In our tests on 74 crystals, 83 quadrupole couplings of various elements lay typically 10% from the measured ones, and within 25% four times in five, though small ones can be far off."}, "notes": ["The gradients are for atoms at rest. Vzz is the tensor's principal value of largest size. A coupling is the size of eQVzz/h, for the isotope's tabulated quadrupole moment Q (Stone, IAEA, INDC(NDS)-0833, 2021). A site's number counts its element's sites in the structure's order."], "caution": "Some of these results are doubtful; see the notes after them.", "values": {"sites": {"Sr": {"Vzz_1e21_V_per_m2": -0.2, "asymmetry": 0.0, "isotope": "87Sr", "quadrupole_coupling_size_MHz": 1.51, "highest_NQR_line_MHz": 0.252}, "Ca1": {"Vzz_1e21_V_per_m2": -0.1, "asymmetry": 0.38, "Vzz_axis": "at right angles to c", "isotope": "43Ca", "quadrupole_coupling_size_MHz": 0.099, "highest_NQR_line_MHz": 0.021}, "Ca2": {"Vzz_1e21_V_per_m2": 0.08, "asymmetry": 0.93, "Vzz_axis": "at right angles to c (towards a neighbouring Ca)", "isotope": "43Ca", "quadrupole_coupling_size_MHz": 0.075, "highest_NQR_line_MHz": 0.014}}}, "structure": {"cell": {"a": 11.956, "c": 5.613}, "sites": [["Sr", "2a", 0, 0, 0], ["Ca", "8h", 0.3301, 0.3301, 0], ["Ca", "8i", 0.3359, 0, 0]], "relaxed_in": "r²SCAN", "starting_structure": "a calculated one from the Alexandria database"}, "ground_state": {"method": "r²SCAN", "program": "dft", "energy_above_hull_meV_per_atom": 9, "magnetic_order": "none"}, "notes_on_the_results": {"notes": ["At Ca1, a coarser mesh of k-points changes the gradient by 6%.", "At Sr, a coarser mesh of k-points may change the gradient by up to a quarter, or by 0.04 × 10²¹ V/m² where it is small.", "Where the asymmetry is near 1, Vzz's sign and axis say little."]}, "run_times": {"this_property": ["r²SCAN single point with electric field gradients, 2 runs (9 atoms): 11 s (648 k-points) and 12 s (1,029 k-points) on 16 vCPUs (AMD EPYC)."]}}